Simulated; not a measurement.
{"formula": "HfFeNiAl", "space_group": "F-43m", "property": "relaxed structure and formation energy", "method": {"name": "r²SCAN", "program": "dft", "known_error": "On magnetic metals in our tests, it missed measured formation enthalpies by 0.08 eV per atom and volumes by 2% on average. Its competing phases and elements may have used any of our builds. Put on one zero, their energies agreed within 0.13 meV per atom in nine of ten, but about one magnetic run in fifty ended in another state."}, "notes": ["A learned potential took the relaxation's first steps, and DFT finished it. No distortion of lower symmetry was looked for, except any that an order of spins or orbitals brings, so the crystal may be unstable against one.", "The values with spin–orbit coupling rest on a further run, with no atom moved and the spins started along c. All the others leave it out.", "The hull is built from a list of measured and predicted phases of these elements, in the same method. Most of those were relaxed by a learned potential and then loosely by DFT, which in a few left the potential's cell as it was.", "In our tests the cohesive energies of 22 transition metals missed by 0.4 eV per atom on average, and a compound carries its elements' errors in proportion.", "The states at the Fermi level are averaged over about 0.1 eV.", "Our list of phases has no other structure of this formula, so none was compared.", "r²SCAN puts the magnetic metals Cr, Fe and Co too low in energy beside many of their compounds, so one that has been made can seem unstable, most of all where that element is among its competing phases. In our tests, the formation energies of CoSb, Co₂P, Zr₂Co, HfCo₂, FeGe, FeSi and Cr₃Si lay about 0.1 to 0.2 eV per atom above measured ones, but those of Pt's alloys with Cr or Fe (CrPt₃, FePt, FePt₃ and Fe₃Pt) lay about as far below.", "r²SCAN can give a metal moments that are too large, or that the real one lacks, and can choose the wrong order."], "values": {"formation_energy_eV_per_atom": -0.43, "energy_above_hull_meV_per_atom": 88, "cohesive_energy_eV_per_atom": 5.25, "band_gap_eV": 0.0, "states_at_fermi_level_per_eV_per_atom": 0.42, "unenhanced_sommerfeld_coefficient_mJ_per_K2_per_mol_of_atoms": 1.0, "density_g_per_cm3": 9.58, "volume_Å3_per_atom": 13.86, "magnetic_order": "antiferromagnetic", "kind_of_order_is_decided_in_this_method": true, "net_moment_μB_per_formula_unit": 0.0, "formation_energy_with_spin_orbit_eV_per_atom": -0.434, "band_gap_with_spin_orbit_eV": 0.0, "states_at_fermi_level_with_spin_orbit_per_eV_per_atom": 0.43, "dimensions_of_bonding": 3, "is_polar": false, "nearest_neighbours_Å": {"Fe–Al": 2.62, "Hf–Fe": 2.62, "Hf–Ni": 2.62}, "neighbours": {"Hf": "4 Fe at 2.62 Å, 4 Ni at 2.62 Å and 6 Al at 3.03 Å", "Fe": "4 Al at 2.62 Å, 4 Hf at 2.62 Å and 6 Ni at 3.03 Å", "Ni": "4 Hf at 2.62 Å, 4 Al at 2.62 Å and 6 Fe at 3.03 Å", "Al": "4 Fe at 2.62 Å, 4 Ni at 2.62 Å and 6 Hf at 3.03 Å"}, "lowest_mixture_of_other_formulas": [{"formula": "HfFe2", "space_group": "Fd-3m", "share_of_atoms": 0.375, "formation_energy_eV_per_atom": -0.256, "structure_is_from": "the Materials Project"}, {"formula": "HfNiAl", "space_group": "P-62m", "share_of_atoms": 0.375, "formation_energy_eV_per_atom": -0.674, "structure_is_from": "the Materials Project"}, {"formula": "NiAl", "space_group": "Pm-3m", "share_of_atoms": 0.25, "formation_energy_eV_per_atom": -0.676, "structure_is_from": "the Materials Project"}], "energy_above_that_mixture_meV_per_atom": 88}, "structure": {"cell": {"a": 6.053}, "sites": [["Hf", "4a", 0, 0, 0], ["Fe", "4c", 0.25, 0.25, 0.25], ["Ni", "4d", 0.75, 0.75, 0.75], ["Al", "4b", 0.5, 0.5, 0.5]], "relaxed_in": "r²SCAN", "before_relaxation": {"source": "a calculated one from the Open Quantum Materials Database", "space_group": "F-43m", "cell": {"a": 6.043}, "sites": [["Hf", "4a", 0, 0, 0], ["Fe", "4c", 0.25, 0.25, 0.25], ["Ni", "4d", 0.75, 0.75, 0.75], ["Al", "4b", 0.5, 0.5, 0.5]]}}, "notes_on_the_results": {"notes": ["The formation energy is relative to hcp Hf, ferromagnetic bcc Fe, ferromagnetic fcc Ni and fcc Al."]}, "run_times": {"relaxation_and_ground_state": ["The learned potential PET-OMat, first guess at the structure, which DFT may not use (4 atoms): 12 s on 4 vCPUs (AMD EPYC).", "r²SCAN single point, 11 runs: from 6 s (4 atoms, 9×9×9 k-mesh, light settings) to 60 s (8 atoms, 768 k-points, spin-polarised) on 4 vCPUs (AMD EPYC), summing to 3.6 min.", "r²SCAN single point (16 atoms, 256 k-points, spin-polarised, light settings): 16 s on 16 vCPUs (AMD EPYC).", "r²SCAN relaxation (4 atoms, 9×9×9 k-mesh, spin-polarised, 4 steps): 13 s on 4 vCPUs (AMD EPYC).", "r²SCAN relaxation, 5 runs (spin-polarised): from 10 s (4 atoms, 16×16×16 k-mesh, 4 steps) to 38 s (16 atoms, 200 k-points, 5 steps) on 16 vCPUs (AMD EPYC), summing to 96 s.", "r²SCAN single point with band energies (8 atoms, 768 k-points, bands at 193 k-points, spin-polarised): 28 s on 16 vCPUs (AMD EPYC).", "r²SCAN single point with density of states (8 atoms, 245 k-points, 1,960-point k-mesh for the density of states, spin-polarised): 18 s on 16 vCPUs (AMD EPYC).", "r²SCAN+SOC single point with density of states (8 atoms, 245 k-points, 1,960-point k-mesh for the density of states): 33 s on 16 vCPUs (AMD EPYC).", "Together these used 67 vCPU-minutes."]}}